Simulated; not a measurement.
{"formula": "V3Ir", "space_group": "Pm-3n", "property": "the elastic constants, and the bulk, shear and Young's moduli, in a hybrid", "method": {"name": "small strains in a hybrid, starting from the crystal as relaxed in r²SCANh", "program": "dft", "run_in": "r²SCANh", "as_run": ["The DFT code strained the relaxed crystal in r²SCANh. Its stresses are corrected for a coarse k-mesh by runs of r²SCAN. r²SCAN has next to no gap there, so that correction is rough. With unscreened exchange a metal's shear constants may be further off."], "in_general": "The crystal is strained slightly along each independent direction, in the hybrid that relaxed it and its own magnetic order. Each cell's atoms are relaxed on a coarse k-mesh, and r²SCAN's change of stress on a fine one corrects for that, except in a magnetic or correlated insulator, or where a strain nearly closes r²SCAN's gap. The moduli are Hill's means at 0 K. The DFT code relaxes the crystal and each strained cell's atoms, and gives the stresses. Our own scripts combine them and fit the constants."}, "caution": "Some of these results are doubtful; see the notes after them.", "values": {"bulk_modulus_in_GPa": 271, "shear_modulus_in_GPa": 150, "Young's_modulus_in_GPa": 380}, "structure": {"cell": {"a": 4.74}, "sites": [["V", "6c", 0.25, 0, 0.5], ["Ir", "2a", 0, 0, 0]], "relaxed_in": "r²SCANh", "starting_structure": "a measured one from the Crystallography Open Database"}, "notes_on_the_results": {"notes": ["The DFT code strained the relaxed crystal in r²SCANh. Its stresses are corrected for a coarse k-mesh by runs of r²SCAN. r²SCAN has next to no gap there, so that correction is rough. With unscreened exchange a metal's shear constants may be further off.", "Elastic constants in GPa (atoms relaxed under strains of about 2%): C₁₁ = 535, C₁₂ = 139, C₄₄ = 125.", "A polycrystal, by Hill's mean: bulk modulus 271 GPa, shear modulus 150 GPa, Young's modulus 380 GPa, Poisson's ratio 0.27.", "With 256 k-points on the coarse mesh in place of 108, the bulk and shear moduli are 271 and 150 GPa, and single strains' stiffnesses move by up to 1%.", "Held at the hybrid's lattice and not its own, and with its atoms relaxed, r²SCAN gives a bulk modulus of 269 GPa and a shear modulus of 138 GPa."], "on_the_method": {"caveats": ["With 256 k-points on the coarse mesh in place of 108, the bulk and shear moduli are 271 and 150 GPa, and single strains' stiffnesses move by up to 1%."]}}, "run_times": {"this_calculation": ["r²SCAN relaxation in a fixed cell for the elastic constants, 3 runs (8 atoms, 14×14×14 k-mesh): from 6 s (1 step) to 2.0 min (4 steps) on 16 vCPUs, summing to 2.9 min.", "r²SCANh relaxation in a fixed cell for the elastic constants, 2 runs (8 atoms, 108 k-points): 70 s (3 steps) and 2.5 min (4 steps) on 16 vCPUs.", "r²SCAN single point for the elastic constants, 4 runs (8 atoms): from 6 s (108 k-points) to 12 s (256 k-points) on 4 vCPUs (Intel Xeon), summing to 36 s.", "r²SCAN single point for the elastic constants, 2 runs (8 atoms, 14×14×14 k-mesh): 28 s each on 16 vCPUs (Intel Xeon).", "r²SCANh single point for the elastic constants, 2 runs (8 atoms, 256 k-points): 60 to 70 s each on 16 vCPUs (AMD EPYC).", "Together these used 2.6 vCPU-hours."]}}